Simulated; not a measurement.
{"formula": "Mn3FeIr4", "space_group": "Pmmm", "property": "plasma frequency and Fermi velocity", "method": {"name": "r²SCAN", "program": "The DFT code and BoltzTraP2 26.3.1", "known_error": "In our tests on 28 metals, its plasma frequencies missed the measured ones by 13% in the median and were mostly too high, most of all in the magnets Fe and FeSn, at 1.7 and 2.6 times the measured."}, "notes": ["BoltzTraP2 interpolated the bands from 810 irreducible k-points. The sums over the Fermi surface are at 300 K, without spin–orbit coupling. The plasma frequency is Drude's, unscreened. All electrons are taken to have one mean free path λ, which isn't calculated. Correlations that make electrons heavier are left out.", "These are the figures of the magnetic order that is given, and can change much with that order.", "The remaining notes are on the crystal's structure and ground state.", "r²SCAN puts the magnetic metals Cr, Fe and Co too low in energy beside many of their compounds, so one that has been made can seem unstable, most of all where that element is among its competing phases.", "r²SCAN can give a metal moments that are too large, or that the real one lacks, and can choose the wrong order.", "r²SCAN's large moments on Mn made several metals' volumes over 5% too large in our tests."], "structure": {"cell": {"a": 3.571, "b": 3.89, "c": 7.781}, "sites": [["Mn", "1a", 0, 0, 0], ["Mn", "2r", 0, 0.5, 0.2502], ["Fe", "1c", 0, 0, 0.5], ["Ir", "1f", 0.5, 0.5, 0], ["Ir", "1h", 0.5, 0.5, 0.5], ["Ir", "2s", 0.5, 0, 0.2525]], "relaxed_in": "r²SCAN", "starting_structure": "a calculated one from the Alexandria database"}, "values": {"plasma_frequency_eV": 4.48, "rms_fermi_velocity_1e5_m_per_s": 3.94, "resistivity_times_mean_free_path_1e-16_ohm_m2": 10.9, "lowest_plasma_frequency_eV": 3.95, "highest_plasma_frequency_eV": 4.76, "resistivity_times_mean_free_path_along_best_axis_1e-16_ohm_m2": 9.69, "resistivity_times_mean_free_path_along_worst_axis_1e-16_ohm_m2": 13.6, "spin_polarisation_of_current_percent": -19}, "ground_state": {"method": "r²SCAN", "program": "dft", "energy_above_hull_meV_per_atom": 30, "magnetic_order": "ferrimagnetic"}, "notes_on_the_results": {"notes": ["The plasma frequency is 4.76 eV along b, 4.68 along c and 3.95 along a, with a root mean square of 4.48.", "The resistivity times λ is 9.69 × 10⁻¹⁶ Ω m² along b, 10.2 along c and 13.6 along a, with a harmonic mean of 10.9.", "The mean plasma frequency is 2.85 eV for the majority spin and 3.45 eV for the minority spin, which add in squares. In these sums the two spins have 0.42 and 0.25 states per eV and atom, with root-mean-square velocities of 3.17 and 4.97 × 10⁵ m/s. With one relaxation time, the current's spin polarisation is 19%, in favour of the minority spin."]}, "run_times": {"this_property": ["r²SCAN single point with band energies, 6 runs (8 atoms, 800 k-points, spin-polarised): from 19 s (bands at 126 k-points) to 46 s (bands at 322 k-points) on 16 vCPUs (Intel Xeon), summing to 3.4 min.", "BoltzTraP2, band interpolation and Boltzmann transport, 3 runs (8 atoms, 17 bands): from 9 s (126 irreducible k-points) to 13 s (322 irreducible k-points) on 4 vCPUs (AMD EPYC), summing to 33 s.", "Together these used 56 vCPU-minutes."]}}